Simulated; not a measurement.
{"formula": "AsSF", "space_group": "P2_1/m", "property": "point defect", "of": {"defect": "N on S's site"}, "method": {"name": "DD-RSH-CAM supercell at one k-point, with the atoms held where r²SCAN+rVV10 left them after a search in PBEsol, and corrected for its size", "program": "VASP 6.6.1, with our DFT code for the band gap and the permittivities, and pydefect 0.10.1 for the correction", "known_error": "Four deep acceptors' levels were 0.4 to 1.2 eV deeper than measured."}, "notes": ["Charges from +1 to −1 were calculated, in a supercell of 48 atoms whose images lie 10.4 Å apart. There, at one mean-value k-point, away from Γ, VASP relaxed nine defect structures with PBEsol, and then, with r²SCAN+rVV10, the best at each charge that the defect held. A relaxation stops, often at its first step in the second functional, once it is predicted to gain under 4 meV more in the first or 8 meV in the second, and that gain is counted. One that runs out of steps may have up to 50 meV left. The size correction (after Kumagai and Oba) uses a static permittivity of 3.9 to 9.7 by axis.", "Only the nearest neighbours are listed, so longer bonds may be left out.", "In our tests on seven alkali halides, DD-RSH-CAM's gap was within 0.45 eV of the measured one in five, and 0.8 and 1.3 eV too wide in the two fluorides. So this gap may be too wide, and levels may lie nearer one edge or both than is given.", "The remaining notes are on the crystal's structure and ground state.", "The gap in r²SCAN+rVV10 is typically 20 to 30% too narrow, by our tests."], "caution": "Some of these results are doubtful; see the notes after them.", "structure": {"cell": {"a": 4.668, "b": 3.266, "c": 8.117, "beta": 92.7}, "sites": [["As", "2e", 0.2366, 0.25, 0.1702], ["S", "2e", 0.764, 0.25, 0.6393], ["F", "2e", 0.6166, 0.25, 0.1407]], "relaxed_in": "r²SCAN+rVV10", "starting_structure": "a calculated one from the Alexandria database"}, "values": {"host_band_gap_eV": 4.24, "stable_charges": [0, -1], "further_charges_may_be_stable": true, "transition_levels": [{"charges": "0/-1", "above_valence_band_eV": 1.94, "below_conduction_band_eV": 2.3}]}, "ground_state": {"method": "r²SCAN+rVV10", "program": "our DFT code", "energy_above_hull_meV_per_atom": 54, "magnetic_order": "none"}, "notes_on_the_results": {"notes": ["VASP then ran DD-RSH-CAM on three of the defect's structures and on the perfect cell, with the atoms held. Those are the states that were stable in r²SCAN or might become so, and the hybrid hasn't tested any other charge. The valence-band top is the perfect cell's highest level, moved by r²SCAN's step from its k-point to the true top, and the gap of 4.2 eV is DD-RSH-CAM's by our DFT code. DD-RSH-CAM's share of exact exchange falls from 100% at short range to 22% at long range, which is the inverse of the crystal's electronic permittivity, and is half way between at 0.4 Å.", "As the Fermi level rises through the gap, the defect's charge goes from 0 to −1. (0/−1) lies 1.94 eV above the valence-band top and 2.30 eV below the conduction-band bottom. No positive state was found to be stable in the gap (but no starting structure put a second hole into the first one's distortion).", "Counting from the valence-band top, the study from r²SCAN+rVV10's energies, in HSE06's gap of 3.4 eV, has (0/−1) at 1.57 eV. That puts (0/−1) 1.88 eV below HSE06's conduction-band bottom. That study's energy at a charge of 0 isn't plain r²SCAN's, whose self-interaction tends to spread a carrier. The trapped hole's energy is taken from its orbital, as calculated in the same structure without that carrier.", "At a charge of −1, it has 2 As at 1.76 Å, where S had 2 As at 2.25 Å, and lies 0.7 Å off the site. At a charge of 0, with one unpaired electron and 63% of the atoms' spin on one N, it has 2 As at 1.78 Å, where S had 2 As at 2.25 Å, and lies 0.7 Å off the site.", "At a charge of −1, DD-RSH-CAM leaves a force of 0.8 eV/Å, net of any in the perfect cell, on an atom, so that state might gain up to some tenths of an eV by relaxing. With self-interaction taken out, the study in r²SCAN traps a hole 1.57 eV from the valence-band top, at a charge of 0. Methods can differ by half an eV or more on such a carrier, even on one structure.", "At a charge of +1 at least one starting structure didn't settle, or rearranged the whole cell, and is left out.", "The remaining notes are on the crystal's structure and ground state.", "The crystal's relaxation began in space group P-1 with 6 atoms in the primitive cell, and ended within 0.03 Å of the higher symmetry of space group P2_1/m.", "Started from a learned potential's guess instead, DFT relaxes the crystal into another form, with space group C2/m and 20.57 Å³ per atom, which is 5 meV per atom lower."]}, "run_times": {"this_property": ["Our DFT code, r²SCAN DFPT permittivity and Born charges with their ground state (6 atoms, 120 k-points, further k-points of its own for the field's response): 18 s on 16 vCPUs (AMD EPYC).", "Our DFT code, RPA@r²SCAN dielectric matrix at one q-point with its ground state (6 atoms, 4 k-points, 1,110 empty bands, 150 eV screening cutoff): 9 s on 16 vCPUs (Intel Xeon).", "Our DFT code, DD-RSH-CAM single point (6 atoms, 80 k-points): 62 s on 16 vCPUs (AMD EPYC).", "Our DFT code, DD-RSH-CAM's screened stand-in single point with band energies (6 atoms, 80 k-points, bands at 6 k-points): 1.7 min on 16 vCPUs (Intel Xeon).", "Our DFT code, r²SCAN single point, 2 runs (6 atoms): 9 s (80 k-points) and 17 s (324 k-points) on 4 vCPUs (AMD EPYC).", "Our DFT code, r²SCAN single point with band energies, 3 runs (6 atoms, 80 k-points): from 10 s (bands at 75 k-points) to 12 s (bands at 60 k-points) on 4 vCPUs (AMD EPYC), summing to 33 s.", "Our DFT code, HSE06 single point with band energies (6 atoms, 80 k-points, bands at 6 k-points): 47 s on 16 vCPUs (AMD EPYC).", "Our DFT code, r²SCAN single point with band energies (6 atoms, 144 k-points, bands at 4 k-points): 13 s on 4 vCPUs (Intel Xeon).", "Our DFT code, r²SCAN DFPT Γ-point phonons, permittivity and Born charges with their ground state (6 atoms, 120 k-points, further k-points of its own for the field's response): 19 s on 16 vCPUs (AMD EPYC).", "pydefect, finite-size charge corrections, 14 runs: 2 s each on 4 vCPUs (AMD EPYC), summing to 28 s.", "Its runs, timed or not, include those on the perfect crystal, and the semilocal search for the defect's structures."]}}